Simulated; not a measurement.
{"formula": "PtP2", "space_group": "Pa-3", "property": "band gap", "method": {"name": "HSE06, without phonons or spin–orbit coupling, but for the values that name the coupling", "program": "dft", "known_error": "In our tests on nine compounds of Pd, Pt or Ir without moments, none an oxide, fluoride or chloride, HSE06 missed the measured gap by 0.3 eV on average, either way."}, "notes": ["HSE06's band edges were sought on its k-mesh, at points where the ground state's bands lie at or near their edges, and where its own levels pointed to a narrower gap. So a place that symmetry doesn't fix is usually taken from those bands, and is only rough.", "The change that spin–orbit coupling makes to the gap is from HSE06 made self-consistent with it.", "Coordinates of k are in the reciprocal axes of the conventional cell."], "caution": "The crystal's structure or ground state is in some doubt; see the notes after the results.", "structure": {"cell": {"a": 5.725}, "sites": [["Pt", "4a", 0, 0, 0], ["P", "8c", 0.3901, 0.3901, 0.3901]], "relaxed_in": "r²SCAN", "starting_structure": "a measured one from the Crystallography Open Database"}, "values": {"band_gap_eV": 1.69, "gap_type": "indirect", "valence_top_at": "near k = (0.39, 0, 0.38)", "conduction_bottom_at": "R", "least_direct_gap_eV": 2.12, "least_direct_gap_at": "near k = (0.4, 0, 0.36)", "band_gap_with_spin_orbit_eV": 1.68, "least_direct_gap_with_spin_orbit_eV": 2.16}, "ground_state": {"method": "r²SCAN", "program": "dft", "energy_above_hull_meV_per_atom": 0, "band_gap_eV": 1.32, "band_gap_with_spin_orbit_eV": 1.32, "magnetic_order": "none"}, "notes_on_the_results": {"notes": ["The remaining notes are on the crystal's structure and ground state.", "Learned potentials relaxed some other structures of this formula and put them higher, and DFT didn't calculate them, so one may still be lower."]}, "run_times": {"this_property": ["HSE06 single point with band energies, 2 runs (12 atoms): 15 s (3×3×3 k-mesh, bands at 3 k-points) and 54 s (5×5×5 k-mesh, bands at 4 k-points) on 16 vCPUs (AMD EPYC).", "HSE06+SOC single point with band energies (12 atoms, 3×3×3 k-mesh, bands at 3 k-points): 1.9 min on 16 vCPUs (Intel Xeon).", "Together these used 49 vCPU-minutes."]}}